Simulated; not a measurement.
{"formula": "LaGeBi", "space_group": "Cmcm", "property": "Bader charges", "method": {"name": "r²SCAN+rVV10, with Bader's analysis of the density", "program": "our DFT code", "known_error": "In our tests on over 100 crystals, our DFT code's and VASP's mean charges of an element differed by 0.01 e in the median, and by about 0.3 e at most, in perchlorates, where our DFT code's match a calculation with all the electrons."}, "notes": ["A Bader charge is not an oxidation state: in a salt it's usually smaller, and in an alloy it also counts how the atoms share the space.", "Our own script averages the atoms' charges, and gives any maximum of the density on a bond between two like atoms of a non-metal or metalloid to those atoms.", "Electrons between the atoms, as in an electride, count as an atom's unless the density has a maximum there.", "The values leave out spin–orbit coupling."], "structure": {"cell": {"a": 4.551, "b": 17.757, "c": 4.205}, "sites": [["La", "4c", 0, 0.0976, 0.25], ["Ge", "4c", 0, 0.4559, 0.25], ["Bi", "4c", 0, 0.7472, 0.25]], "relaxed_in": "r²SCAN+rVV10", "starting_structure": "a calculated one from the Alexandria database"}, "values": {"mean_charges_e": {"La": 1.46, "Ge": -0.97, "Bi": -0.5}, "mean_basin_volumes_Å3": {"La": 23.9, "Ge": 28.2, "Bi": 32.8}}, "ground_state": {"method": "r²SCAN+rVV10", "program": "our DFT code", "energy_above_hull_meV_per_atom": 26, "magnetic_order": "none"}, "run_times": {"this_property": ["Our DFT code, r²SCAN+rVV10 single point with Bader charges (6 atoms, 512 k-points): 38 s on 4 vCPUs (AMD EPYC)."]}}